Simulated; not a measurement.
{"formula": "UOs2", "space_group": "P6_3/mmc", "property": "orbital make-up of the electronic states", "method": {"name": "r²SCAN, with Löwdin's projections of the states", "program": "our DFT code", "known_error": "In our tests on 61 crystals, our DFT code and VASP agreed within 0.05 eV on a centre and 1 point on a share nine times in ten, but another choice of orbitals often changes a share by 10 to 60% of itself, and typically moves a centre by 0.1 eV, or by 0.3 for an early metal's d and 0.7 for a metal's p."}, "notes": ["Our DFT code projects the states on free atoms' orbitals, made orthogonal by Löwdin's method, and our own script averages over energy, so counts and shares are approximate.", "A shell's centre is the mean energy of the middle 80% of its filled states, over all its element's atoms, and its marks are the means around their 10% and 90% points. Its count includes its share of the bonds, so a formally empty shell has one too.", "Energies are from the Fermi level, and states are counted down to −12 eV, or −17 for U 6d. A shell may have gaps between its marks, so its centre is a mean and needn't be a level. Weight in a distant band can pull a mark far out, and the centre too.", "In reality the 5f states of U are much changed by spin–orbit coupling and by correlation, which are left out, so their figures are only a rough guide.", "Densities of states are of both spins, and are converged to about 5%, except beside narrow peaks and in dips. Those at the Fermi level are averaged over about 0.1 eV, so beside a steep edge they take in its tail.", "The rest of the states lies in shells that aren't named, such as most elements' outer s, or in no orbital, as between the atoms. Most metals' empty p shells aren't projected on, so their neighbours' counts and shares take in part of that weight.", "The d shell of U is wide enough to take in part of the neighbours' states, so its weight in the filled states and at the Fermi level can be too high.", "These states are calculated without spin–orbit coupling, which would split Os 5d.", "The remaining notes are on the crystal's structure and ground state.", "A partly filled 5f shell has several states in r²SCAN, and a calculation can end in one that is up to 0.1 eV per atom above the lowest, with another gap and another ranking of the magnetic orders. In our tests, r²SCAN's volumes for metals with moments on uranium ran from 4% too small to 7% too large.", "DFT can miss strong correlation in the 5f bands of uranium, so the real states at the Fermi level may be quite different.", "r²SCAN can give a metal moments that are too large, or that the real one lacks, and can choose the wrong order."], "caution": "The crystal's structure or ground state is in some doubt; see the notes after the results.", "structure": {"cell": {"a": 5.333, "c": 8.622}, "sites": [["U", "4f", "1/3", "2/3", 0.0694], ["Os", "2a", 0, 0, 0], ["Os", "6h", 0.83, 0.66, 0.25]], "relaxed_in": "r²SCAN", "starting_structure": "a calculated one from the Materials Project"}, "values": {"filled_shells": {"U 6d": {"electrons_per_atom": 2.9, "centre_eV": -3.17, "lower_mark_eV": -5.9, "upper_mark_eV": -0.7}, "U 5f": {"electrons_per_atom": 2.9, "centre_eV": -0.9, "lower_mark_eV": -3.1, "upper_mark_eV": -0.2}, "Os 5d": {"electrons_per_atom": 6.8, "centre_eV": -3.11, "lower_mark_eV": -5.5, "upper_mark_eV": -0.7}}, "states_at_the_fermi_level_per_eV_per_atom": 1.13, "mean_states_per_eV_per_atom_in_ranges_from_the_fermi_level": {"−1.5 to 0 eV": 1.36, "−0.3 to 0 eV": 1.48, "0 to 0.3 eV": 1.08, "0 to 1.5 eV": 1.66}, "shares_at_the_fermi_level_percent": {"Os 5d": 41, "U 5f": 41, "U 6d": 11, "the rest": 7}, "states_at_the_fermi_level_per_eV_per_atom_of_its_element": {"U 6d": 0.38, "U 5f": 1.39, "Os 5d": 0.7}}, "ground_state": {"method": "r²SCAN", "program": "our DFT code", "energy_above_hull_meV_per_atom": 27, "magnetic_order": "ferromagnetic"}, "notes_on_the_results": {"notes": ["Within 1.5 eV of the Fermi level the density of states, per eV and atom and averaged over about 0.1 eV, is highest (2.23) at the upper end of that range. Within 1.5 eV of the Fermi level it is lowest (0.96) at the lower end of that range.", "The remaining notes are on the crystal's structure and ground state.", "The ground state's moments on uranium are the spins alone, without the orbital moments that spin–orbit coupling brings. The real moments on uranium, and their order, may be quite different, and in many such metals they vanish."]}, "run_times": {"this_property": ["Our DFT code, r²SCAN single point with density of states (12 atoms, 256 k-points, 1,568-point k-mesh for the density of states, spin-polarised): 50 s on 16 vCPUs (AMD EPYC)."]}}